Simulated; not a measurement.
{"formula": "Li3Sc2PuTe6", "space_group": "C2/m", "property": "effective masses", "method": {"name": "r²SCAN+rVV10 without spin–orbit coupling or phonons, as the bare bands' conductivity masses, averaged over each edge's carriers at 300 K", "program": "The DFT code and BoltzTraP2 26.3.1", "known_error": "We have no test on magnets or on bands as narrow as its electrons', whose masses depend strongly on the functional, and whose real carriers often hop as small polarons."}, "notes": ["A carrier's mass is the harmonic mean over directions.", "The distance to the next band is the least at one k-point, among the states within 0.1 eV of the edge.", "The masses are averaged over magnetic domains.", "The moments are held in their order, which a real crystal may have lost at 300 K. Another order, even of nearly the same energy, can halve or double a heavy mass.", "In reality an actinide's 5f bands are much changed by spin–orbit coupling and by correlation, which are left out, so the figures for any edge that is made of them are only a rough guide.", "The remaining notes are on the crystal's structure and ground state.", "A partly filled 5f shell has several states in r²SCAN, and a calculation can end in one that is up to 0.1 eV per atom above the lowest, with another gap and another ranking of the magnetic orders.", "With moments on an open 5f shell, the gap in r²SCAN+rVV10 was typically one to two thirds of HSE06's in our tests, both without spin–orbit coupling, which may narrow them.", "r²SCAN+rVV10 can choose the wrong magnetic order, or give one to a crystal that really has none."], "caution": "Some of these results are doubtful; see the notes after them.", "structure": {"cell": {"a": 7.334, "b": 12.786, "c": 7.353, "beta": 109.7}, "sites": [["Li", "2a", 0, 0, 0], ["Li", "4g", 0, 0.3383, 0], ["Sc", "4h", 0, 0.1672, 0.5], ["Pu", "2d", 0, 0.5, 0.5], ["Te", "4i", 0.2332, 0, 0.749], ["Te", "8j", 0.242, 0.1755, 0.2517]], "relaxed_in": "r²SCAN+rVV10", "starting_structure": "a calculated one from the Alexandria database"}, "values": {"electron_mass_mₑ": 9.9, "electron_masses_by_direction_mₑ": {"at 9° from a": 6.2, "along b": 10, "at 9° from the normal to the ab plane": 24}, "electron_density_of_states_mass_mₑ": 9.7, "effective_density_of_conduction_states_at_300_K_per_cm3": 7.6e+20, "distance_to_the_next_conduction_band_of_its_spin_eV": 0.01, "hole_mass_mₑ": 0.53, "hole_masses_by_direction_mₑ": {"along b": 0.27, "at 10° from a": 0.61, "at 10° from the normal to the ab plane": 3.0}, "hole_density_of_states_mass_mₑ": 0.72, "effective_density_of_valence_states_at_300_K_per_cm3": 1.5e+19, "distance_to_the_next_valence_band_of_its_spin_eV": 0.16}, "ground_state": {"method": "r²SCAN+rVV10", "program": "dft", "energy_above_hull_meV_per_atom": 20, "magnetic_order": "antiferromagnetic"}, "notes_on_the_results": {"notes": ["HSE06 puts a band edge in another valley, so the masses may differ from these.", "The gap of these bands, 0.65 eV, is well under HSE06's, 1.35, so a light band's mass is probably too light.", "The magnetic cell is twice as large as the crystal's primitive cell. That folds the bands, so the next band can be the same one, brought from another wavevector.", "The remaining notes are on the crystal's structure and ground state.", "The ground state's moments on plutonium are the spins alone, without the orbital moments that spin–orbit coupling brings. The real moments on plutonium, and their order, may be quite different, or they may vanish.", "The ground state's band edges weren't searched for again with spin–orbit coupling, so its gap with that may be too wide."]}, "run_times": {"this_property": ["r²SCAN+rVV10 single point with band energies, 7 runs (24 atoms, 72 k-points, spin-polarised): from 11 min (bands at 46 k-points) to 38 min (bands at 301 k-points) on 16 vCPUs (Intel Xeon), summing to 2.5 h.", "BoltzTraP2, band interpolation and Boltzmann transport (24 atoms, 16 bands, 678 irreducible k-points): 36 s on 4 vCPUs (AMD EPYC).", "Together these used 40 vCPU-hours."]}}